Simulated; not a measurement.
{"formula": "In7GaO12", "space_group": "C2/c", "property": "point defect", "of": {"defect": "interstitial Ga"}, "method": {"name": "r²SCAN supercell at one k-point, searched from several starting structures in PBEsol, relaxed in VASP, given its energies by single points in our DFT code, corrected for its size, and set against HSE06's band edges", "program": "VASP 6.6.1 for the supercells' structures, with our DFT code for their energies, our DFT code for the band edges and the permittivity, and pydefect 0.10.1 for the correction", "known_error": "This sort of defect wasn't checked systematically, but donors' levels deeper than 0.1 eV were 0.4 eV from measured ones on average, and anion vacancies' 0.6 eV; formation energies were 0.5 eV off for Schottky and Frenkel pairs, nearly all in halides, and a like calculation of neutral oxygen vacancies was 0.8 eV off. All those tests but the oxygen vacancies' had VASP's energies for the supercells, and not our DFT code's. The cells weren't relaxed again in our DFT code, which would usually change the energies only slightly."}, "notes": ["Charges from +3 to +1 were calculated, in a supercell of 80 atoms whose images lie 10.0 Å apart. There, at one mean-value k-point, away from Γ, VASP relaxed eight defect structures with PBEsol, and then, with r²SCAN, the best at each charge that the defect held. A relaxation stops, often at its first step in the second functional, once it is predicted to gain under 4 meV more in the first or 8 meV in the second, and that gain is counted. One that runs out of steps may have up to 50 meV left. The size correction (after Kumagai and Oba) uses a static permittivity of 10.8 to 11.0 by axis.", "The remaining notes are on the crystal's structure and ground state.", "The gap of an oxide of Zn, Cd, In or tetravalent Sn in r²SCAN is often half the real one."], "caution": "Some of these results are doubtful; see the notes after them.", "values": {"host_band_gap_eV": 2.66, "stable_charges": [3, 2, 1, 0], "further_charges_may_be_stable": true, "transition_levels": [{"charges": "+3/+2", "above_valence_band_eV": 2.44, "below_conduction_band_eV": 0.22, "kind": "shallow donor"}, {"charges": "+2/+1", "above_valence_band_eV": 2.56, "below_conduction_band_eV": 0.1, "kind": "shallow donor"}, {"charges": "+1/0", "above_valence_band_eV": 2.63, "below_conduction_band_eV": 0.02, "kind": "shallow donor"}], "formation_energy_with_fermi_level_at_valence_band_top_eV": {"+3": -4.2, "+2": -1.76, "+1": 0.8, "0": 3.43}, "formation_energy_with_fermi_level_in_mid_gap_eV": -0.21, "growth_for_these_energies": {"favours_the_defect": "most", "chemical_potentials_from_elements_at_0_K_eV": {"Ga": -0.63}, "in_equilibrium_with": ["the phases into which the crystal would decompose, in its place", "solid InGaO₃ from the Materials Project", "solid InO from Alexandria"]}, "opposite_growth": {"chemical_potentials_from_elements_at_0_K_eV": {"Ga": -3.58}, "in_equilibrium_with": ["the phases into which the crystal would decompose, in its place", "O₂ gas at 1000 K and 1 bar", "solid In₂O₃ from the Materials Project"], "adds_to_formation_energy_eV": 2.95}}, "structure": {"cell": {"a": 14.171, "b": 10.045, "c": 10.043, "beta": 134.84}, "sites": [["In", "4a", 0, 0, 0], ["In", "4e", 0, 0.2204, 0.25], ["In", "4e", 0, 0.7093, 0.25], ["In", "8f", 0.2148, 0.2512, 0.7178], ["In", "8f", 0.2446, 0.4973, 0.5299], ["Ga", "4b", 0, 0.5, 0], ["O", "8f", 0.0841, 0.3729, 0.4545], ["O", "8f", 0.098, 0.1341, 0.7419], ["O", "8f", 0.1269, 0.3665, 0.0392], ["O", "8f", 0.1336, 0.4155, 0.7617], ["O", "8f", 0.1346, 0.1396, 0.2293], ["O", "8f", 0.1398, 0.0983, 0.5065]], "relaxed_in": "r²SCAN", "starting_structure": "an ordered model of a disordered alloy, made by putting other elements into a structure from the Materials Project or the Crystallography Open Database and relaxing it with the learned potential PET-OMat"}, "ground_state": {"method": "r²SCAN", "program": "our DFT code", "energy_above_hull_meV_per_atom": 19, "magnetic_order": "none"}, "notes_on_the_results": {"notes": ["Aligned by the mean electrostatic potential, HSE06's valence-band top lies 0.73 eV below r²SCAN's, and its conduction-band bottom 0.22 eV above r²SCAN's, whose gap is 1.71 eV with the supercell's settings. Unless it is said below, a deep level stays put while those edges move, so its depth changes by that edge's shift.", "The formation energies and levels are from single points in our DFT code with r²SCAN, at the same k-point, on the structures that VASP relaxed: the perfect cell's and the defect's at charges of +3, +2 and +1. The elements' energies are our DFT code's too, as the chemical potentials are. The structures, the spins, the orbitals that decide which states count and the band masses are VASP's. So are r²SCAN's own gap and band edges above.", "The level (+3/+2) is shallow: no deeper state of its electron was found by a search that began in PBEsol, and a hydrogen-like model with a calculated band mass of 0.21 free-electron masses binds it by roughly 0.22 eV. The level (+2/+1) is shallow: no deeper state of its electron was found by a search that began in PBEsol, and a hydrogen-like model with a calculated band mass of 0.21 free-electron masses binds it by roughly 0.097 eV. The level (+1/0) is shallow: no supercell had that charge, and a hydrogen-like model with a calculated band mass of 0.21 free-electron masses binds it by roughly 0.024 eV.", "At a charge of +3, it has 6 O at 2.04 to 2.12 Å.", "These energies put the crystal 19 meV per atom above its competing phases of other formulas, which is within the functional's error, so it is taken as level with them, which narrows the chemical potentials' range or fixes them. From its element at 0 K, whatever else that would form, it costs 0.63 eV less.", "No run was made at a charge of 0, so a deeper state there isn't ruled out. No run was made at a negative charge, since the search stops where PBEsol shows no level of the defect's own for more electrons, so such a state isn't ruled out.", "O₂ is taken as no richer than at 1000 K and 1 bar, and all else is at 0 K. With the Fermi level less than 1.40 eV above the valence-band top its energy is below zero, so it would form until it had pushed the Fermi level back.", "The size correction reaches 1.9 eV, so the energy at a charge of +3 is less sure. Only its likeliest places were calculated, so a lower one may have been missed. Only the nearest neighbours are listed, so longer bonds may be left out. HSE06 often makes so wide a gap too narrow, by a few tenths of an eV or, in the widest, by over 2 eV, so levels may lie further from one edge or both than is given, and one just inside the true gap may be missed. The edges' error also passes into the formation energies of charged states, and of those with a shallow or localised carrier."]}, "run_times": {"this_property": ["Our DFT code, r²SCAN single point, 5 runs: from 13 s (40 atoms, 24 k-points) to 89 s (81 atoms, 1 k-point, spin-polarised, charged cell) on 4 vCPUs, summing to 3.2 min.", "Our DFT code, HSE06 single point with band energies (40 atoms, 3×3×3 k-mesh, bands at 3 k-points): 5.2 min on 32 vCPUs (AMD EPYC).", "Our DFT code, r²SCAN single point with band energies (40 atoms, 32 k-points, bands at 4 k-points): 14 s on 16 vCPUs (AMD EPYC).", "Our DFT code, r²SCAN DFPT Γ-point phonons, permittivity and Born charges with their ground state (40 atoms, 3×3×3 k-mesh, further k-points of its own for the field's response): 6.8 min on 16 vCPUs (AMD EPYC).", "pydefect, finite-size charge corrections, 12 runs: 2 to 3 s each on 4 vCPUs (AMD EPYC), summing to 27 s.", "Its runs, timed or not, include those on the perfect crystal, and any on an element, but not those behind its hull of competing phases."]}}